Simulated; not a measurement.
{"material": "amorphous In₅₉Al₃₃Si₈ oxide", "nominal_atomic_percent": {"Al": 12.99, "In": 23.23, "O": 60.63, "Si": 3.15}, "how_its_cells_were_made": "The learned potential PET-MAD-S 1.6 cooled 6 melts of about 99 atoms (starting temperature 3400 to 3600 K) at 74 to 80 K/ps, with its pressure corrected to DFT's, to 45% of their starting temperature, and then to 300 K in a few ps. VASP, in r²SCAN+rVV10 without spin, then relaxed each glass's atoms and volume at 0 K. Springs kept the hot anions from pairing. So fast a quench leaves more disorder than a real glass has, and the composition may really crystallise or unmix.", "cells": 6, "density": {"method": "The volume that VASP's r²SCAN+rVV10 gave after the learned potential's quench.", "known_error": "It was 4% from the measured density (root mean square) in 45 oxide glasses and dense films.", "g_per_cm3": 5.49}, "thermal_conductivity": {"method": "Calculated by the harmonic theory of Allen and Feldman, in r²SCAN+rVV10 without spin, by our plane-wave PAW DFT code. That relaxed each cell's atoms again at its volume, to 0.003 eV/Å, and found its force constants by perturbation theory, at 500 eV and Γ. They were interpolated to 4×4×4 wavevectors, with the long-ranged forces of the Born charges. A mode's diffusivity sums its couplings to the others by the heat flux, and we gave that sum's delta function a Gaussian's standard deviation of 1.2 to 1.3 meV, which is four spacings of the lower half of the modes. The modes have Bose–Einstein statistics, and the structure is frozen at every temperature. Anharmonicity, the long free paths of sound waves, any electrons' heat and a film's interfaces are left out.", "known_error": "It usually reads low, and it failed its check on films. For about 55 bulk oxide glasses at room temperature, it gave a median 0.8 of the measured value, and 0.65 to 1.1 for eight in ten. About a quarter of those were measured as diffusivities, which we multiplied by our own heat capacities. For 19 oxide and nitride films the median was 0.8 too, but that range was 0.5 to 1.6, and it predicted the changes between one laboratory's films no better than assuming none. In–Zn and In–Ga–Zn oxides read 0.45 to 0.75, and no oxide of Hf or Zr could be checked. Other temperatures are nearly unchecked, and the cold values can be much lower still, as Si₃N₄'s was at 100 K.", "numerical_tests": "In tests on three to fourteen oxide cells each, other k-points, a higher cutoff or HSE06 moved the value at 300 K by under 2%. Twice the atoms moved Al₂O₃'s by 2%, and SiO₂'s by −1 ± 8%. VASP's force constants, with our own sum, agreed within 3% in two cells.", "at_300_k_w_per_m_k": 0.764, "its_standard_error_over_the_cells": 0.01, "by_cell_at_300_k_w_per_m_k": {"1": 0.757, "2": 0.742, "3": 0.738, "4": 0.8, "5": 0.749, "6": 0.801}, "thermal_diffusivity_at_300_k_mm2_per_s": 0.313, "by_temperature_w_per_m_k": {"100 K": 0.394, "150 K": 0.537, "200 K": 0.64, "250 K": 0.713, "300 K": 0.764, "400 K": 0.829, "500 K": 0.866, "600 K": 0.887}}, "minimum_thermal_conductivity": {"method": "Cahill and Pohl's formula, for comparison, with the speeds of sound from Voigt's averages of VASP's r²SCAN+rVV10 elastic constants. For those a learned potential proposed how the ions follow a strain.", "known_error": "For about 75 oxides and nitrides, the value at 300 K was a median 1.0 times the measured one, and 0.7 to 1.6 for eight in ten. Such cells' Young's moduli average about a fifth under the measured ones, so the speeds are probably a tenth low.", "longitudinal_and_transverse_speeds_km_per_s": [5.56, 2.86], "at_300_k_w_per_m_k": 1.0, "at_high_temperature_w_per_m_k": 1.2}, "thermodynamics": {"method": "Our harmonic sums over the same r²SCAN+rVV10 modes of our DFT code, at constant volume.", "known_error": "They weren't checked against measurements. They leave out anharmonicity, expansion, the glass transition and the configurational entropy.", "heat_capacity_j_per_g_k": {"100 K": 0.179, "150 K": 0.27, "200 K": 0.344, "250 K": 0.401, "300 K": 0.444, "400 K": 0.501, "500 K": 0.535, "600 K": 0.556}, "vibrational_entropy_at_300_k_j_per_k_and_mole_of_atoms": 18.7, "zero_point_energy_mev_per_atom": 74.0}, "vibrations": {"method": "Our sums over the same harmonic r²SCAN+rVV10 modes and Allen–Feldman diffusivities of our DFT code, with the cells pooled. A participation ratio is 1 where all atoms share a mode's energy equally.", "known_error": "They weren't checked against measurements. In four cells of various glasses, VASP's wavenumbers agreed within about 5 cm⁻¹ (root mean square). So small a cell describes the lowest band poorly, and overstates a localised mode's participation ratio.", "columns": ["per cent of the modes", "their mean diffusivity in mm²/s", "per cent of the conductivity at 300 K", "their mean participation ratio at Γ", "per cent of the infrared intensity at Γ, by the Born charges of every cell"], "by_wavenumber_per_cm": {"0 to 100": [8.6, 0.547, 20.5, 0.2, 1.2], "100 to 200": [18.1, 0.392, 29.9, 0.3, 6.1], "200 to 300": [14.0, 0.286, 15.6, 0.39, 9.3], "300 to 400": [13.7, 0.259, 12.5, 0.36, 11.2], "400 to 500": [12.8, 0.256, 10.0, 0.33, 18.0], "500 to 600": [11.0, 0.222, 6.3, 0.27, 15.9], "600 to 700": [8.4, 0.175, 3.1, 0.19, 12.2], "700 to 800": [6.3, 0.14, 1.5, 0.13, 11.2], "800 to 900": [4.5, 0.102, 0.6, 0.08, 8.0], "900 to 1000": [1.8, 0.082, 0.2, 0.05, 4.4], "1000 to 1100": [0.7, 0.044, 0.0, 0.03, 2.3], "1100 to 1200": [0.1, 0.025, 0.0, 0.02, 0.2]}}, "dielectric_response": {"method": "Perturbation theory in r²SCAN+rVV10 by our DFT code, on a shifted 2×2×2 mesh, with the ions' part from the harmonic modes at Γ. One soft mode can dominate that part in a cell, so these are medians over every cell.", "known_error": "These weren't themselves checked against measurements. In 356 oxide cells both constants were a median 2% above those of a method in VASP, whose static constant erred by about 25% against measured oxides. That one was 1.6 to 1.8 times too high for five of nine films with much La or Zr, and only 0.4 to 0.6 of the four highest measured constants, those of Nb₂O₅, SrTa₂O₆, LaLuO₃ and a bismuth borate.", "electronic_dielectric_constant": 3.7, "static_dielectric_constant": 13.1, "mean_born_charges_e": {"Al": 2.84, "In": 3.23, "O": -2.01, "Si": 3.25}}, "run_times": ["r²SCAN+rVV10 relaxation, perturbation theory with a field and Allen–Feldman sums in our DFT code, 6 runs (99 atoms): 374 to 600 s each on 16 vCPUs (AMD EPYC)."]}